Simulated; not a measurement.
{"formula": "ZnGeAs2", "space_group": "I-42d", "property": "pair of antisites", "of": {"defect": "Ge and Zn on each other's sites", "charge": 0}, "method": {"name": "r²SCAN supercell, relaxed in a fixed cell", "program": "dft", "known_error": "It wasn't checked against measurement; in seven tests a larger cell changed it by up to 0.34 eV, and may change it by more where the two atoms aren't neighbours or leave their sites."}, "notes": ["Two nearby atoms of unlike elements, from among As, Ge and Zn, were exchanged in a supercell of 64 atoms that repeats every 11.3 Å, and all atoms were relaxed in the fixed cell.", "Only the neutral defect was calculated, though in a crystal with a gap a charged one may cost less."], "caution": "The crystal's structure or ground state is in some doubt; see the notes after the results.", "values": {"energy_to_exchange_two_nearby_atoms_eV": 0.86}, "structure": {"cell": {"a": 5.673, "c": 11.199}, "sites": [["Zn", "4a", 0, 0, 0], ["Ge", "4b", 0, 0, 0.5], ["As", "8d", 0.2511, 0.25, 0.125]], "relaxed_in": "r²SCAN", "starting_structure": "a measured one from the Crystallography Open Database"}, "ground_state": {"method": "r²SCAN", "program": "dft", "energy_above_hull_meV_per_atom": 0, "magnetic_order": "none"}, "notes_on_the_results": {"notes": ["The cheapest pair is Ge–Zn (4.01 Å), whose exchange takes 0.86 eV.", "The mean distance to the atoms that were nearest to each site goes from 2.44 to 2.42 Å with Zn on Ge's site (4 As) and from 2.45 to 2.48 Å with Ge on Zn's site (4 As).", "The crystal's gap in r²SCAN is 0.60 eV, and the swap leaves no level deep in it, and no free electrons or holes.", "A learned potential (PET-OMat) gave DFT its first guesses, and found no other low minimum by pushing the atoms around this pair, leaving aside any in which it goes back. Also relaxed: Ge–Zn (3.99 Å), 0.03 eV higher; As–Ge (2.44 Å), 0.45 eV higher. A further pair was relaxed only with that potential, which puts As–Zn (2.45 Å) higher, though it can misrank them.", "The remaining notes are on the crystal's structure and ground state.", "Only estimates put some other structures of this formula higher, so one may still be lower. They rest partly on a stored DFT result in the DFT code's r²SCAN+rVV10, shifted by a fit to the scale of the DFT code's r²SCAN, and partly on a structure that a learned potential relaxed, and DFT didn't.", "At its size, the gap in r²SCAN is typically 20 to 40% too narrow, by our tests, and can be under half the real one."]}, "run_times": {"this_property": ["The learned potential PET-OMat, relaxations of a supercell with an antisite pair (64 atoms, 4 defect positions): 28 s on 16 vCPUs (AMD EPYC).", "r²SCAN relaxation in a fixed cell, 4 runs (64 atoms, 9 k-points): from 39 s (4 steps) to 58 s (5 steps) on 16 vCPUs (AMD EPYC), summing to 3.2 min.", "r²SCAN single point, 8 runs (64 atoms): from 65 s (9 k-points, spin-polarised) to 1.9 min (32 k-points) on 16 vCPUs, summing to 11 min.", "r²SCAN single point (8 atoms, 72 k-points): 6 s on 4 vCPUs (AMD EPYC).", "Together these used 4.0 vCPU-hours.", "Its runs, timed or not, include those on the perfect crystal."]}}